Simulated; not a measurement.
{"title": "H₂O forming from OH and a neighbouring OH, on bare IrO₂(110) (after 2 HBr)", "sort": "an anion's removal by a neighbour's proton", "process": "chemical etching, by neutral molecules or atoms in a vacuum, with no ions, light or solvent", "equation": "*OH + *OH → *O + H₂O(g)", "notation": "A star marks an atom that is bound to the rest of the solid, a dot a dangling bond, and (g) one molecule or atom in the gas.", "surface": "bare IrO₂(110). The surface had already been through *Ir + *O + HBr(g) → *Ir–Br + *O–H. Then came *Ir + *O + HBr(g) → *Ir–Br + *O–H. Each earlier step gave the lowest such product that a search found, whatever its barrier. Their halogens were then tried in other places nearby, which gave no form over 0.1 eV lower.", "series": [{"series": "An anion takes a neighbour's proton and leaves (the earlier steps: 2 × HBr)", "what_changes": "the surface and its site", "here": "bare IrO₂(110); OH"}], "method": {"slab": "The slab was cut from the bulk crystal, with 3 trilayers. The lowest is held at the bulk's places. For this record DFT relaxed all but the 36 held atoms of the slab's 112 (Ir₃₆H₂O₇₂Br₂), in a periodic cell of 11.40 by 11.40 Å at 113° (1.20 nm²) that is 22.5 Å high.", "dft": "Plane-wave PAW DFT, with a cutoff of 570 eV (around which the plane waves fade out), a 3×3 mesh of k-points centred on Γ, Gaussian smearing of 0.2 eV and a dipole correction. Each gas is one molecule in a box, at the same cutoff. Structures were converged on r²SCAN+rVV10's own forces, to 0.03 eV/Å unless a doubt says otherwise, by our optimiser, in which a learned potential only chooses the next point. Each energy is then a single point with a search for lower electronic states, magnetic ones included. The values in rev-vdW-DF2 and RPBE are such single points on r²SCAN+rVV10's structures, and not those methods' own minima or saddles. RPBE has no dispersion term, so can put a state that dispersion binds, as it does a large adsorbed molecule, far too high.", "search": "Paths were searched with the potential PET-MAD (PET-MAD-S 1.6, learned from r²SCAN without spin), with D3(BJ) added. From 2 choices of reacting atoms it relaxed 96 poses with the bonds half made, tried to climb from 2 of them to saddles, and drove the bonds from 10 other starts, and found 12 paths, repeats included. 3 of the lowest paths were then tried in DFT. The record gives the lowest, preferring those without side reactions. Each saddle has a negative curvature in DFT, and was followed down on both sides. A lower path, or another reaction altogether, may exist. Beside those counts, a second search from 22 new starts, with another learned potential, offered DFT one further path. The path that is given came from it. The lowest product was also sought by a second search, from new starts.", "zero_point_terms": "They are harmonic, from the vibrations of 15 atoms at and around the reacting bonds, with all the others held.", "warnings": "The optimiser's points go through the program's interface for dynamics, which can warn of a trajectory's energy whenever the search jumps to an unrelated structure. A real change of electronic state at a given structure shows against its single point, and is then listed as a doubt."}, "known_errors": ["This sort of step hasn't been checked against measurements. Where 17 saddles from the same search were set against experiments, mostly for small molecules on silicon and metals, r²SCAN+rVV10's energy from the gas was off by 0.38 eV on average (70% of their mean size), and too low in 16. In a related check of 14 measured bonds of H, O, Cl and I atoms to metals, r²SCAN+rVV10 overbound by a mean 12% (28% in the four with a halogen), where RPBE erred by 5%.", "In a random 44 steps with a whole barrier, a harder search from another seed moved that by a mean 0.04 eV (3%), and lowered no highest saddle by over 0.05 eV, but in two it found only a barrier 0.3 or 0.5 eV (5 or 48%) higher. Of eight with a partial or stray path, it lowered one by 1.05 eV (75% of those barriers' mean). Of 11 with no barrier, it gave a saddle in one. ", "Energies are electronic ones, extrapolated to no smearing, with no zero-point, thermal or entropy terms and no spin–orbit coupling. They hold for this slab and coverage, and the slab's size wasn't varied for this case.", "A surface that earlier steps prepared may not be in its lowest form. "], "doubts": ["Some of these results are doubtful; see the notes after them."], "reacting_bonds": {"mechanism_searched": "A proton moves from OH to OH, which leaves as H₂O.", "site_and_mechanism": "directly", "bonds_to_form": ["O105–H110"], "bonds_to_break": ["O103–H110"], "bonds_free_to_break_or_stay": ["O105–Ir87", "O105–Ir90"]}, "outcome": "One saddle was found on the path. The step's largest rise is from the surface before the step to the products apart.", "values": [{"quantity": "barrier", "definition": "The energy of the saddle less that of the surface before the step.", "eV": {"r²SCAN+rVV10": 2.77, "rev-vdW-DF2": 2.49, "RPBE": 2.34}, "agreement": "The slab's 2 methods with dispersion span 0.28 eV, or 10% of r²SCAN+rVV10's value.", "zero_point_term_to_add_eV": {"r²SCAN+rVV10": -0.18}}, {"quantity": "reverse barrier", "definition": "The energy of the saddle less that of the path's end.", "eV": {"r²SCAN+rVV10": 1.28, "rev-vdW-DF2": 1.13, "RPBE": 0.97}, "agreement": "The slab's 2 methods with dispersion span 0.15 eV, or 12% of r²SCAN+rVV10's value.", "zero_point_term_to_add_eV": {"r²SCAN+rVV10": -0.13}}, {"quantity": "largest rise", "definition": "Each method's own largest rise from one state to a later one, between the reactants and the products, among the states that it calculated. In r²SCAN+rVV10 it's from the surface before the step to the products apart. In r²SCAN+rVV10 its surface after the step lies 1.12 eV above the lowest product found, so a better way to the gas may need up to that much less.", "eV": {"r²SCAN+rVV10": 3.79, "rev-vdW-DF2": 3.24, "RPBE": 2.54}, "agreement": "The slab's 2 methods with dispersion span 0.55 eV, or 15% of r²SCAN+rVV10's value.", "zero_point_term_to_add_eV": {"r²SCAN+rVV10": -0.2}}, {"quantity": "reaction energy", "definition": "The energy of the products apart less that of the surface before the step. It's negative where the step releases energy. The surface after was relaxed from this path's end, and may not be in its lowest form.", "eV": {"r²SCAN+rVV10": 3.79, "rev-vdW-DF2": 3.24, "RPBE": 2.54}, "agreement": "The slab's 2 methods with dispersion agree on the sign, and span 0.55 eV, or 15% of r²SCAN+rVV10's value. RPBE, without dispersion, has the same sign as r²SCAN+rVV10.", "zero_point_term_to_add_eV": {"r²SCAN+rVV10": -0.2}}, {"quantity": "reaction energy to the lowest product found", "definition": "The same equation's energy, to the lowest product of a separate search over sites and conformers, which a learned potential proposed and DFT relaxed. No path to that product was calculated. This case's series take this value. Its route or site: directly. In it Ir87 is bonded to O103, O99, O93, O73, O75 and Br111; Ir90 is bonded to O108, O102, O96, O78, O75 and Br111; O103 is bonded to Ir87 and Ir85. The lowest product also has Ir87–Br111 and Ir90–Br111 formed, and Ir81–Br111 parted, which its energy includes.", "eV": {"r²SCAN+rVV10": 2.67, "rev-vdW-DF2": 2.34, "RPBE": 1.79}, "agreement": "The slab's 2 methods with dispersion agree on the sign, and span 0.33 eV, or 12% of r²SCAN+rVV10's value. RPBE, without dispersion, has the same sign as r²SCAN+rVV10."}, {"quantity": "reaction energy before anything leaves", "definition": "The energy of the path's end less that of the surface before the step.", "eV": {"r²SCAN+rVV10": 1.48, "rev-vdW-DF2": 1.37, "RPBE": 1.37}, "agreement": "The slab's 2 methods with dispersion agree on the sign, and span 0.11 eV, or 7% of r²SCAN+rVV10's value. RPBE, without dispersion, has the same sign as r²SCAN+rVV10.", "zero_point_term_to_add_eV": {"r²SCAN+rVV10": -0.06}}, {"quantity": "desorption energy of what leaves", "definition": "The energy of the products apart less that of the path's end. It includes the surface's relaxation afterwards, and no barrier to it was searched for. In r²SCAN+rVV10 its surface after the step lies 1.12 eV above the lowest product found, so a better way to the gas may need up to that much less.", "eV": {"r²SCAN+rVV10": 2.31, "rev-vdW-DF2": 1.87, "RPBE": 1.17}, "agreement": "The slab's 2 methods with dispersion agree on the sign, and span 0.44 eV, or 19% of r²SCAN+rVV10's value. RPBE, without dispersion, has the same sign as r²SCAN+rVV10.", "zero_point_term_to_add_eV": {"r²SCAN+rVV10": -0.14}}], "rate_constants": {"about": "log₁₀ of rates in s⁻¹ over one saddle at one site, by harmonic transition-state theory. Each takes its method's energies, and r²SCAN+rVV10's quantum vibrations of the atoms that the zero-point terms cover, with those under 50 cm⁻¹ raised to that. The spread is that of the methods with dispersion. It isn't the whole error, since tunnelling, other paths, anharmonic motion and the other atoms' entropy are left out. None is given where a barrier is too low for the theory, or from a molecule that the method binds by under 3kT. They haven't been checked against measurements, and aren't rates of growth or etching.", "tables": [{"of": "From the surface before the step over the saddle. The products lie above this saddle, so the whole step can be far slower.", "rates": [{"celsius": 25, "log10_per_second": {"r²SCAN+rVV10": -30.5, "rev-vdW-DF2": -25.8, "RPBE": -23.2}, "spread_in_decades": 4.7}, {"celsius": 250, "log10_per_second": {"r²SCAN+rVV10": -11.3, "rev-vdW-DF2": -8.7, "RPBE": -7.2}, "spread_in_decades": 2.6}, {"celsius": 600, "log10_per_second": {"r²SCAN+rVV10": -1.1, "rev-vdW-DF2": 0.5, "RPBE": 1.4}, "spread_in_decades": 1.6}]}, {"of": "Backwards from the path's end over the saddle.", "rates": [{"celsius": 25, "log10_per_second": {"r²SCAN+rVV10": -6.5, "rev-vdW-DF2": -3.8, "RPBE": -1.2}, "spread_in_decades": 2.7}, {"celsius": 250, "log10_per_second": {"r²SCAN+rVV10": 2.2, "rev-vdW-DF2": 3.7, "RPBE": 5.2}, "spread_in_decades": 1.5}, {"celsius": 600, "log10_per_second": {"r²SCAN+rVV10": 6.9, "rev-vdW-DF2": 7.8, "RPBE": 8.7}, "spread_in_decades": 0.9}]}]}, "notes": ["In rev-vdW-DF2 the atoms' moments differ much from r²SCAN+rVV10's in the surface after the step.", "In RPBE the atoms' moments differ much from r²SCAN+rVV10's in the surface after the step."], "states": {"about": "All of these are r²SCAN+rVV10's, unless a key names another method. An atom's number is its place in the cell, and a bonded neighbour is any atom within about 1.3 times the sum of the covalent radii, which at a saddle can be a mere contact. Energies count from the surface before the step, with any arriving gas far away. An imaginary wavenumber is from DFT's curvature along a direction that the optimiser's model gave, so its size is a lower limit. Stiff vibrations are the harmonic ones above 1300 cm⁻¹, of the atoms around the reacting bonds alone. Atoms' moments are Hirshfeld's. Where a molecule has no bound empty level, its LUMO is a state of its box. A d band's centre is taken from 10 eV below the Fermi level to 5 eV above. The dipole is the whole cell's, and is positive where its positive end is on top.", "in_order": [{"state": "the surface before the step", "is": "a minimum", "energy_eV": 0.0, "lengths_Å": {"O105–H110": 3.33, "O103–H110": 0.98, "O105–Ir87": 2.06, "O105–Ir90": 2.06}, "stiff_vibrations_per_cm": [3452, 3499], "bonded_neighbours_Å": {"Ir87": "O93 1.94, O99 1.95, O73 1.99, O75 1.99, O103 2.05, O105 2.06", "Ir90": "O108 1.94, O96 1.95, O102 1.96, O78 1.97, O75 2.02, O105 2.06", "O103": "H110 0.98, Ir87 2.05, Ir85 2.05", "O105": "H112 0.98, Ir87 2.06, Ir90 2.06", "H110": "O103 0.98"}, "bader_charges_e": {"Ir87": 1.81, "Ir90": 1.88, "O103": -1.06, "O105": -1.06, "H110": 0.6}, "work_function_eV": 6.19, "d_band_centres_from_the_fermi_level_eV": {"Ir87": -1.83, "Ir90": -1.92}, "dipole_e_Å": -0.1}, {"state": "the path's start", "is": "a minimum", "energy_eV": 0.0, "lengths_Å": {"O105–H110": 3.33, "O103–H110": 0.98, "O105–Ir87": 2.05, "O105–Ir90": 2.06}}, {"state": "the saddle", "is": "a saddle", "energy_eV": 2.77, "lengths_Å": {"O105–H110": 1.32, "O103–H110": 1.2, "O105–Ir87": 2.07, "O105–Ir90": 3.2}, "angles_deg": {"O103–H110–O105": 134, "Ir87–O105–H110": 74, "Ir90–O105–H110": 146}, "imaginary_wavenumber_per_cm": 1406, "stiff_vibrations_per_cm": [1754, 3468], "bonded_neighbours_Å": {"Ir87": "O103 1.94, O93 1.95, O99 1.95, O73 1.99, O75 2.03, O105 2.07", "Ir90": "O108 1.95, O96 1.95, O102 1.96, O78 1.96, O75 1.99", "O103": "H110 1.20, Ir87 1.94, Ir85 2.08", "O105": "H112 0.98, Ir87 2.07", "H110": "O103 1.20"}, "bader_charges_e": {"Ir87": 1.8, "Ir90": 1.73, "O103": -0.99, "O105": -1.09, "H110": 0.62}, "work_function_eV": 6.27, "dipole_e_Å": -0.15}, {"state": "the path's end", "is": "a minimum", "energy_eV": 1.48, "lengths_Å": {"O105–H110": 0.97, "O103–H110": 3.35, "O105–Ir87": 2.19, "O105–Ir90": 2.2}, "stiff_vibrations_per_cm": [1556, 2310, 3663], "bonded_neighbours_Å": {"Ir87": "O103 1.94, O73 1.95, O93 1.95, O99 1.96, O75 2.03, O105 2.19", "Ir90": "O108 1.94, O78 1.95, O96 1.95, O102 1.97, O75 2.03, O105 2.20", "O103": "Ir87 1.94, Ir85 1.96", "O105": "H110 0.97, H112 1.05, Ir87 2.19, Ir90 2.20", "H110": "O105 0.97"}, "bader_charges_e": {"Ir87": 1.81, "Ir90": 1.79, "O103": -0.81, "O105": -1.14, "H110": 0.64}, "work_function_eV": 5.9, "dipole_e_Å": 0.1}, {"state": "the surface after the step", "is": "a minimum", "bonded_neighbours_Å": {"Ir87": "O103 1.94, O93 1.94, O99 1.95, O73 2.00, O75 2.00", "Ir90": "O108 1.94, O96 1.95, O102 1.96, O78 2.00, O75 2.01", "O103": "Ir87 1.94, Ir85 1.96"}, "bader_charges_e": {"Ir87": 1.64, "Ir90": 1.63, "O103": -0.79}, "moments_muB": {"cell": 1.19, "Ir87": 0.23, "Ir90": 0.18, "O103": 0.11}, "work_function_eV": 6.41, "dipole_e_Å": -0.24}, {"state": "the leaving gas", "is": "a molecule of H₂O", "lengths_Å": {"O105–H110": 0.96}, "stiff_vibrations_per_cm": [1642, 3811, 3911], "bonded_neighbours_Å": {"O105": "H112 0.96, H110 0.96", "H110": "O105 0.96"}, "bader_charges_e": {"O105": -1.14, "H110": 0.57}, "homo_lumo_gap_eV": {"r²SCAN+rVV10": 7.22}}]}, "structures": {"about": "Positions in Å of the reacting groups and the atoms that hold them, with the vacuum along +z. The minima and saddles are r²SCAN+rVV10's. The slab is periodic in its plane, so two bonded atoms may be printed a cell apart.", "the path's start": "O73 -1.67 8.87 12.34; O75 -4.31 10.63 12.34; O78 -6.95 12.39 12.31; Ir85 -0.31 7.97 13.54; Ir87 -2.99 9.75 13.53; Ir90 -5.66 11.54 13.54; O93 -4.06 8.13 13.53; O96 -6.71 9.90 13.50; O99 -1.92 11.37 13.57; O102 -4.53 13.14 13.60; O103 -1.68 8.82 14.82; O105 -4.30 10.69 14.82; O108 -6.95 12.39 14.71; H110 -1.27 9.44 15.44; H112 -4.72 10.05 15.43", "the saddle": "O73 -1.68 8.89 12.29; O75 -4.31 10.64 12.35; O78 -6.94 12.39 12.31; Ir85 -0.34 7.99 13.56; Ir87 -2.96 9.74 13.56; Ir90 -5.65 11.54 13.52; O93 -4.06 8.12 13.54; O96 -6.71 9.90 13.50; O99 -1.90 11.38 13.58; O102 -4.53 13.13 13.63; O103 -1.74 8.89 14.81; O105 -3.52 10.21 15.50; O108 -6.94 12.39 14.71; H110 -2.43 9.46 15.60; H112 -4.28 9.67 15.80", "the path's end": "O73 -1.65 8.90 12.31; O75 -4.29 10.65 12.36; O78 -6.92 12.41 12.32; Ir85 -0.32 8.01 13.55; Ir87 -2.92 9.73 13.53; Ir90 -5.66 11.57 13.54; O93 -4.04 8.14 13.48; O96 -6.71 9.92 13.49; O99 -1.89 11.39 13.58; O102 -4.52 13.16 13.66; O103 -1.66 8.85 14.71; O105 -4.32 10.59 14.98; O108 -6.95 12.41 14.72; H110 -3.89 11.17 15.63; H112 -4.82 9.83 15.49"}, "notes_on_the_results": {"doubts": ["This thin slab shears by about 0.2 Å across its rows, which a thick one may not.", "The program warned of the electronic state or energy of the lowest product (unconfirmed nonmagnetic state).", "The single point of the surface after the step has a force of 0.16 eV/Å, where the run that made its structure had 0.01. That run had no spin, and the single point has moments."]}, "run_times": ["search for the lowest product with the learned potential PET-MAD and D3(BJ), 3 runs (110 to 112 atoms): 130 to 347 s each on 16 vCPUs (AMD EPYC, Intel Xeon).", "r²SCAN+rVV10 relaxation, with the learned potential PET-MAD choosing the steps, 12 runs (108 to 112 atoms): 140 to 527 s each on 16 vCPUs (AMD EPYC, AMD EPYC 9755, Intel Xeon, Intel Xeon 6975P-C).", "r²SCAN+rVV10 single point, with a search for lower electronic states, 15 runs (108 to 112 atoms): 1,530 to 8,101 s each on 16 vCPUs (AMD EPYC, AMD EPYC 9755, Intel Xeon).", "r²SCAN+rVV10 relaxation of a molecule in the DFT code, with the learned potential PET-MAD choosing the steps, 2 runs (2 to 3 atoms): 16 to 20 s each on 8 vCPUs (AMD EPYC).", "r²SCAN+rVV10 single point of a molecule in the DFT code, with a search for lower electronic states, 2 runs (2 to 3 atoms): 19 to 21 s each on 8 vCPUs (AMD EPYC, AMD EPYC 9755).", "relaxations with the learned potential PET-MAD and D3(BJ), 3 runs (109 to 112 atoms): 143 to 434 s each on 8 vCPUs (AMD EPYC, Intel Xeon).", "search for the step's paths with the learned potential PET-MAD and D3(BJ) (112 atoms): 488 s on 16 vCPUs (Intel Xeon).", "starts for a second search with the learned potential PET-MAD and D3(BJ) (112 atoms): 273 s on 8 vCPUs (Intel Xeon).", "searches for saddles and their ends with a learned potential, and not DFT (112 atoms): 21 s on one shared H100.", "single points on a second search's paths with the learned potential PET-MAD and D3(BJ) (112 atoms): 64 s on 4 vCPUs (AMD EPYC).", "r²SCAN+rVV10 search for saddles and their ends in the DFT code, with the learned potential PET-MAD choosing the steps (112 atoms): 5,017 s on 16 vCPUs (Intel Xeon).", "first guesses at the step's saddles with the learned potential PET-MAD and D3(BJ) (112 atoms): 306 s on 16 vCPUs (AMD EPYC).", "relaxations with a learned potential, and not DFT (109 atoms): 7 s on one shared H100.", "checks of the proposed structures with the learned potential PET-MAD and D3(BJ) (112 atoms): 65 s on 8 vCPUs (AMD EPYC).", "rev-vdW-DF2 single point, with a search for lower electronic states, 2 runs (109 to 112 atoms): 484 to 487 s each on 16 vCPUs (AMD EPYC, Intel Xeon).", "RPBE single point, with a search for lower electronic states, 2 runs (109 to 112 atoms): 450 to 519 s each on 16 vCPUs (AMD EPYC).", "rev-vdW-DF2 single point of a molecule in the DFT code, with a search for lower electronic states (3 atoms): 20 s on 8 vCPUs (AMD EPYC).", "RPBE single point of a molecule in the DFT code, with a search for lower electronic states (3 atoms): 14 s on 8 vCPUs (AMD EPYC 9755).", "rev-vdW-DF2 single points on 3 structures in the DFT code, with a search for lower electronic states (112 atoms): 677 s on 32 vCPUs (Intel Xeon).", "RPBE single points on 3 structures in the DFT code, with a search for lower electronic states (112 atoms): 1,271 s on 32 vCPUs (Intel Xeon).", "r²SCAN+rVV10 force constants by finite differences in the DFT code, 4 runs (109 to 112 atoms): 2,816 to 6,061 s each on 16 vCPUs (AMD EPYC, Intel Xeon).", "r²SCAN+rVV10 force constants by finite differences in the DFT code (3 atoms): 79 s on 8 vCPUs (AMD EPYC 9755)."]}